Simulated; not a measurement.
{"formula": "Sb2Te2Se", "space_group": "R3m", "property": "refractive index and optical absorption", "method": {"name": "r²SCAN+rVV10 by independent particles, moved to HSE06's gap, without excitons, local fields, phonons or spin–orbit coupling", "program": "dft", "known_error": "In our test on PbTe, whose gap spin–orbit coupling nearly closes, this method falsely made it a solar cell of 28% efficiency."}, "notes": ["Local fields would lower the index and the absorption most for light polarised perpendicular to its layers. In our tests on four layered semiconductors, that index less the one within the layers was 0.2 to 0.6 too high, so a large birefringence may be half the real one, and a small one many times too small or of the wrong sign.", "Coordinates of k are in the reciprocal axes of the conventional cell.", "The remaining notes are on the crystal's structure and ground state.", "The ground state's two gaps alone don't show whether spin–orbit coupling has inverted the bands.", "Without spin–orbit coupling, a narrow gap in r²SCAN+rVV10 of a compound of Sb, Te, Hg or Tl can be too wide as well as too narrow.", "With spin–orbit coupling a gap in r²SCAN+rVV10 is usually too narrow, unless the bands are inverted, so it needn't be nearer the real one than the gap without."], "caution": "Some of these results are doubtful; see the notes after them.", "structure": {"cell": {"a": 4.202, "c": 30.187}, "sites": [["Sb", "3a", 0, 0, 0], ["Sb", "3a", 0, 0, 0.1995], ["Te", "3a", 0, 0, 0.3906], ["Te", "3a", 0, 0, 0.5986], ["Se", "3a", 0, 0, 0.8178]], "relaxed_in": "r²SCAN+rVV10", "starting_structure": "a calculated one from the Alexandria database"}, "values": {"refractive_index_at_long_wavelengths": 5.8, "electronic_permittivity": 33.6, "refractive_index_at_589_nm": 5.91, "refractive_index_at_589_nm_by_polarisation": {"across c": 5.31, "along c": 7.1}, "birefringence_at_long_wavelengths": 0.501, "birefringence_at_589_nm": 1.791, "abbe_number": null, "onset_of_direct_absorption_at_1_per_μm_eV": 0.71, "onset_above_band_gap_eV": 0.07, "onset_of_direct_absorption_at_10_per_μm_eV": 1.0, "direct_absorption_at_589_nm_per_μm": 100, "efficiency_of_an_ideal_solar_cell_0.5_μm_thick_by_direct_absorption_percent": 20.1}, "ground_state": {"method": "r²SCAN+rVV10", "program": "dft", "energy_above_hull_meV_per_atom": 30, "magnetic_order": "none"}, "notes_on_the_results": {"notes": ["Spin–orbit coupling takes much of HSE06's gap, so this spectrum, which lacks it, may be far from the real one.", "Every transition is moved up by 0.15 eV, which makes the least direct gap 0.68 eV, as in HSE06. The band gap in HSE06 is 0.64 eV, and without phonons nothing is absorbed between the two.", "The transition across r²SCAN+rVV10's least direct gap, at a point near k = (0, 0.1, 1.14), is allowed: its Kane energy 2|p|²/m is 1.83 eV, as a mean over polarisations (1.7 across c and 2.2 along c).", "The polarisations' onsets lie close together: their spread, from where one reaches 1 per μm to where all do, is 0.01 eV.", "Up to 8 eV, the mean ε₂, smoothed, has a peak of 56 at 2.1 eV.", "Light of 589 nm lies above the direct gap, so the index there is the real part of a complex one, which we haven't tested and which can change fast with the wavelength. The mean index doesn't rise from 656 nm to 486, where it is 6.63 and 3.71, so it has no Abbe number.", "Sunlight (AM1.5G) offers 61.2 mA/cm² above the band gap of 0.64 eV, of which a film 500 nm thick on a mirror, with no reflection at its front, absorbs 59.9. With only the radiative loss of a perfect absorber with that gap, a film's efficiency would be 20.1%.", "Spin–orbit coupling, which is left out, narrows the least direct gap by 0.41 eV, and may move the onsets by as much. A solar cell's efficiency could be far from this one.", "Spin–orbit coupling may invert these bands, which would make this spectrum's edge false.", "The onsets share the error of HSE06's gap. In our tests on 27 semiconductors to which it gave under 1 eV, HSE06 missed the measured gap by 0.2 eV on average.", "The remaining notes are on the crystal's structure and ground state.", "The crystal lies 30 meV per atom above another structure of this formula, a measured one (COD 9007591) in space group R-3m."]}, "run_times": {"this_property": ["HSE06 single point with band energies (5 atoms, 100 k-points, bands at 8 k-points): 27 s on 16 vCPUs (AMD EPYC).", "r²SCAN+rVV10 single point with independent-particle optics, 2 runs (5 atoms, 338 k-points): 27 s (1 k-point for the optics, 9 empty bands) and 22 min (28 empty bands) on 4 vCPUs.", "Together these used 97 vCPU-minutes."]}}